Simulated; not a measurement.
{"formula": "Ca2HfTiAs4", "space_group": "P2/m", "property": "orbital make-up of the electronic states", "method": {"name": "r²SCAN, with Löwdin's projections of the states", "program": "our DFT code", "known_error": "In our tests on 61 crystals, our DFT code and VASP agreed within 0.05 eV on a centre and 1 point on a share nine times in ten, but another choice of orbitals often changes a share by 10 to 60% of itself, and typically moves a centre by 0.1 eV, or by 0.3 for an early metal's d and 0.7 for a metal's p."}, "notes": ["Our DFT code projects the states on free atoms' orbitals, made orthogonal by Löwdin's method, and our own script averages over energy, so counts and shares are approximate.", "A shell's centre is the mean energy of the middle 80% of its filled states, over all its element's atoms, and its marks are the means around their 10% and 90% points. Its count includes its share of the bonds, so a formally empty shell has one too.", "Energies are from the Fermi level, and states are counted down to −17 eV. A shell may have gaps between its marks, so its centre is a mean and needn't be a level. Weight in a distant band can pull a mark far out, and the centre too.", "Densities of states are of both spins, and are converged to about 5%, except beside narrow peaks and in dips. Those at the Fermi level are averaged over about 0.1 eV, so beside a steep edge they take in its tail.", "The rest of the states lies in shells that aren't named, such as most elements' outer s, or in no orbital, as between the atoms. Most metals' empty p shells aren't projected on, so their neighbours' counts and shares take in part of that weight.", "The empty d shell of Ca is projected on for the shares, and not for the counts.", "The d shell of Ca is wide enough to take in part of the neighbours' states, so its weight at the Fermi level can be too high.", "These states are calculated without spin–orbit coupling, which would split Hf 5d."], "values": {"filled_shells": {"Hf 5d": {"electrons_per_atom": 2.8, "centre_eV": null, "lower_mark_eV": null, "upper_mark_eV": -1.4}, "Ti 3d": {"electrons_per_atom": 2.7, "centre_eV": -2.43, "lower_mark_eV": null, "upper_mark_eV": -1.0}, "As 4s": {"electrons_per_atom": 1.7, "centre_eV": -10.66, "lower_mark_eV": -11.4, "upper_mark_eV": -9.0}, "As 4p": {"electrons_per_atom": 4.2, "centre_eV": -2.58, "lower_mark_eV": -4.2, "upper_mark_eV": -1.1}}, "states_at_the_fermi_level_per_eV_per_atom": 0.16, "mean_states_per_eV_per_atom_in_ranges_from_the_fermi_level": {"−1.5 to 0 eV": 0.38, "−0.3 to 0 eV": 0.14, "0 to 0.3 eV": 0.18, "0 to 1.5 eV": 0.52}, "shares_at_the_fermi_level_percent": {"As 4p": 35, "Ti 3d": 33, "Ca 3d": 14, "Hf 5d": 14, "the rest": 4}, "states_at_the_fermi_level_per_eV_per_atom_of_its_element": {"Ca 3d": 0.093, "Hf 5d": 0.18, "Ti 3d": 0.43, "As 4s": 0.001, "As 4p": 0.11}}, "structure": {"cell": {"a": 6.728, "b": 3.886, "c": 7.099, "beta": 108.43}, "sites": [["Ca", "1a", 0, 0, 0], ["Ca", "1e", 0.5, 0.5, 0], ["Hf", "1f", 0, 0.5, 0.5], ["Ti", "1g", 0.5, 0, 0.5], ["As", "2m", 0.2466, 0, 0.721], ["As", "2n", 0.2677, 0.5, 0.2838]], "relaxed_in": "r²SCAN", "starting_structure": "a calculated one from the Alexandria database"}, "ground_state": {"method": "r²SCAN", "program": "our DFT code", "energy_above_hull_meV_per_atom": 8, "magnetic_order": "none"}, "notes_on_the_results": {"notes": ["Part of Hf 5d lies far down, among the s bands, which pull its lower mark down to −9.3 eV, and can pull its centre too, which comes out at −3.30 eV, so neither is given as a value.", "Part of Ti 3d lies far down, among the s bands, which pull its lower mark down to −5.7 eV, so that isn't given as a value.", "Within 1.5 eV of the Fermi level the density of states, per eV and atom and averaged over about 0.1 eV, is highest (1.02) at +1.15 eV. It stays above half of that from +0.48 to +1.33 eV. Within 1.5 eV of the Fermi level it is lowest (0.14) at −0.20 eV."]}, "run_times": {"this_property": ["Our DFT code, r²SCAN single point with density of states, 2 runs (8 atoms, 324 k-points, 1,870-point k-mesh for the density of states): 40 to 43 s each on 16 vCPUs (AMD EPYC).", "Of these, the runs added for the analysis of the shells (methods run: r²SCAN) used 11 vCPU-minutes.", "Of these, the runs added for the analysis of the Fermi level (methods run: r²SCAN) used 11 vCPU-minutes.", "A calculation may also rest on runs that weren't added for it."]}}